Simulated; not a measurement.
{"formula": "La2PdAu", "space_group": "Amm2", "property": "electric field gradients and quadrupole couplings", "method": {"name": "r²SCAN", "program": "our DFT code", "known_error": "These runs use's own PAW data, which differ from the ground state's."}, "notes": ["The gradients are for atoms at rest. Vzz is the tensor's principal value of largest size. A coupling is the size of eQVzz/h, for the isotope's tabulated quadrupole moment Q (Stone, IAEA, INDC(NDS)-0833, 2021). A site's number counts its element's sites in the structure's order.", "Spin–orbit coupling is left out, which can move the gradients at and beside Au. In our tests it moved some heavy elements' by next to nothing, and Bi's in Bi₂Se₃ by over half."], "caution": "Some of these results are doubtful; see the notes after them.", "structure": {"cell": {"a": 4.72, "b": 4.003, "c": 11.325}, "sites": [["La", "2a", 0, 0, 0], ["La", "2b", 0.5, 0, 0.2698], ["Pd", "2a", 0, 0, 0.7226], ["Au", "2b", 0.5, 0, 0.5493]], "relaxed_in": "r²SCAN", "starting_structure": "a calculated one from the Open Quantum Materials Database"}, "values": {"sites": {"La1": {"Vzz_1e21_V_per_m2": -4.87, "asymmetry": 0.66, "isotope": "139La", "quadrupole_coupling_size_MHz": 24.3, "highest_NQR_line_MHz": 4.96}, "La2": {"Vzz_1e21_V_per_m2": -2.06, "asymmetry": 0.21, "isotope": "139La", "quadrupole_coupling_size_MHz": 10.3, "highest_NQR_line_MHz": 2.19}, "Pd": {"Vzz_1e21_V_per_m2": 5.63, "asymmetry": 0.33, "isotope": "105Pd", "quadrupole_coupling_size_MHz": 89.8, "highest_NQR_line_MHz": 26.4}, "Au": {"Vzz_1e21_V_per_m2": 15.3, "asymmetry": 0.07, "Vzz_axis": "along b", "isotope": "197Au", "quadrupole_coupling_size_MHz": 203, "highest_NQR_line_MHz": 102}}}, "ground_state": {"method": "r²SCAN", "program": "our DFT code", "energy_above_hull_meV_per_atom": 8, "magnetic_order": "none"}, "notes_on_the_results": {"notes": ["By Löwdin's projections in our DFT code, Au's d orbitals hold 9.55 electrons, and dxy + dx²−y² − (dxz + dyz)/2 − dz² is −0.01, with z along the axis of Vzz. These counts move charge from anions to cations, so they compare only between sites with like neighbours, and to about 0.03 electron. A positive imbalance makes Vzz more positive, but uneven p orbitals, which aren't counted, often outweigh it.", "The gradient at Pd is what is left of large parts that cancel. In our repeats of gradients over 0.3 × 10²¹ V/m² that passed our other checks, our DFT code's and VASP's sizes differed by over a quarter at 3 of 36 sites of Pd.", "The gradient at Au is less sure than the known error says. Those of linear gold(I) were 11 to 38% too small, and those of square-planar gold(III) up to 1.9 mm/s off, most of all where the measured one is near zero.", "At La1, La2 and Pd, a coarser mesh of k-points may change the gradient by up to a quarter, or by 0.04 × 10²¹ V/m² where it is small."]}, "run_times": {"this_property": ["Our DFT code, r²SCAN single point with electric field gradients (4 atoms, 9,600 k-points): 54 s on 16 vCPUs (Intel Xeon).", "Our DFT code, r²SCAN single point with electric field gradients on a coarser k-mesh as a check (4 atoms, 3,600 k-points): 2.4 min on 4 vCPUs (Intel Xeon).", "Our DFT code, r²SCAN single point (4 atoms, 1,920 k-points): 53 s on 4 vCPUs (AMD EPYC).", "Together these used 27 vCPU-minutes."]}}